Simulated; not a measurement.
{"formula": "AuOF", "space_group": "R-3", "property": "Seebeck coefficient against doping and temperature", "of": {"carriers": "electrons"}, "method": {"name": "Boltzmann equation at a constant relaxation time, on HSE06's bands with spin–orbit coupling, as our own script fitted them to its levels and r²SCAN's", "program": "The DFT code and BoltzTraP2 26.3.1", "known_error": "In our only tests with gaps over 1 eV in r²SCAN, on three oxides and TiCoSb, whose gaps reach 2.2 eV, it fell short of all 14 measured coefficients, typically by a third."}, "notes": ["BoltzTraP2 interpolated the bands from 74 k-points that symmetry leaves distinct, and misses further points near the edges by about 1 meV.", "Each mass is that of one parabolic band with as many electrons and the same conductivity or Seebeck coefficient.", "The values without an axis are for grains of all orientations side by side.", "While one sign of carrier conducts, the coefficient depends on how the relaxation time changes with energy, and not on its length. The second set of values has scattering in proportion to the density of states, which in doped crystals missed measurements by more, nearly always falling short, and sometimes had the wrong sign.", "The highest power factor is sought among the dopings of 10¹⁷ to 10²¹ per cm³ that give the coefficient the carriers' own sign, and leave the Fermi level within 0.5 eV of the gap.", "Doping only moves the Fermi level in the static crystal's bands, which is crude at 10²¹ per cm³. Phonon drag and polarons are left out, and whether the crystal can be so doped or so heated isn't calculated.", "The remaining notes are on the crystal's structure and ground state.", "In our tests on compounds of Rh, Ir, Pd, Pt or Au with oxygen or a halogen, the gap in r²SCAN was typically 30 to 50% narrower than HSE06's, which may itself be too wide."], "values": {"net_doping_per_cm3": [1e+18, 1e+19, 1e+20, 1e+21], "seebeck_coefficient_microvolt_per_K": {"300 K": [-630, -432, -239, -72], "600 K": [-702, -503, -306, -113], "900 K": [-732, -533, -335, -136]}, "seebeck_coefficient_with_scattering_by_density_of_states_microvolt_per_K": {"300 K": [-570, -373, -186, -52], "600 K": [-664, -466, -271, -96], "900 K": [-709, -511, -314, -125]}, "seebeck_coefficient_by_axis_microvolt_per_K": {"a": {"300 K": [-627, -429, -237, -73], "600 K": [-703, -504, -307, -117], "900 K": [-735, -536, -338, -140]}, "c": {"300 K": [-633, -436, -242, -70], "600 K": [-700, -502, -304, -107], "900 K": [-727, -529, -330, -129]}}, "conductivity_over_relaxation_time_1e18_per_ohm_m_s": {"300 K": [0.013, 0.13, 1.3, 9.9], "600 K": [0.01, 0.1, 1.0, 8.4], "900 K": [0.0083, 0.083, 0.82, 7.0]}, "conductivity_over_relaxation_time_by_axis_1e18_per_ohm_m_s": {"a": {"300 K": [0.012, 0.12, 1.2, 8.9], "600 K": [0.0094, 0.094, 0.92, 7.7], "900 K": [0.0077, 0.077, 0.76, 6.6]}, "c": {"300 K": [0.015, 0.15, 1.5, 12], "600 K": [0.012, 0.12, 1.2, 9.7], "900 K": [0.0096, 0.096, 0.94, 7.9]}}, "fermi_level_above_the_conduction_band_bottom_eV": {"300 K": [-0.13, -0.07, 0.0, 0.1], "600 K": [-0.31, -0.19, -0.07, 0.08], "900 K": [-0.52, -0.34, -0.15, 0.06]}, "conductivity_mass_in_electron_masses": {"300 K": [2.2, 2.2, 2.2, 2.9], "600 K": [2.8, 2.8, 2.8, 3.4], "900 K": [3.4, 3.4, 3.4, 4.0]}, "seebeck_mass_in_electron_masses": {"300 K": [2.9, 2.9, 2.9, 2.5], "600 K": [2.5, 2.5, 2.5, 2.1], "900 K": [2.1, 2.1, 2.1, 1.8]}, "highest_power_factor_over_relaxation_time_1e10_W_per_m_K2_s": {"300 K": 8.5, "600 K": 13, "900 K": 15}, "doping_at_that_power_factor_per_cm3": {"300 K": 3e+20, "600 K": 4e+20, "900 K": 5e+20}, "seebeck_coefficient_at_that_power_factor_microvolt_per_K": {"300 K": -162, "600 K": -183, "900 K": -192}, "gap_of_these_bands_eV": 3.24}, "structure": {"cell": {"a": 13.35, "c": 6.239}, "sites": [["Au", "18f", 0.0537, 0.4658, 0.1795], ["O", "18f", 0.0054, 0.5837, 0.1201], ["F", "18f", 0.0725, 0.2136, 0.7899]], "relaxed_in": "r²SCAN", "starting_structure": "a guess, made by putting other elements into another crystal's structure, and relaxing or resizing it with learned potentials"}, "ground_state": {"method": "r²SCAN", "program": "dft", "energy_above_hull_meV_per_atom": 0, "magnetic_order": "none"}, "notes_on_the_results": {"notes": ["The bands are r²SCAN's, corrected by a fit to HSE06's own levels at 36 k-points. Near the edges the fit misses a point that is left out of it by about 3 meV, on average.", "The bands have a gap of 3.24 eV, against a gap of 1.88 eV in r²SCAN with spin–orbit coupling.", "Within 0.3 eV of their bottom, the conduction bands have minima at a point near k = (0, 1, 0.04) (2 valleys). Here k is in the reciprocal axes of the conventional cell. Valleys with a barrier of under 15 meV between them count as one."]}, "run_times": {"this_property": ["r²SCAN+SOC single point with band energies, 4 runs (18 atoms, 32 k-points): from 21 s (bands at 6 k-points) to 48 s (bands at 47 k-points) on 16 vCPUs, summing to 2.0 min.", "Gaussian-process model of a hybrid's correction to the bands, 3 runs: 1 to 2 s each on 4 vCPUs (Intel Xeon), summing to 4 s.", "HSE06+SOC single point with band energies, 5 runs (18 atoms, 3×3×3 k-mesh, bands at 6 k-points, light settings): 3.1 to 3.7 min each on 32 vCPUs (Intel Xeon), summing to 16 min.", "BoltzTraP2, band interpolation and Boltzmann transport (18 atoms, 16 bands, 74 irreducible k-points): 5 s on 4 vCPUs (Intel Xeon).", "BoltzTraP2, band interpolation and search for valleys (18 atoms, 16 bands, 74 irreducible k-points): 2 s on 4 vCPUs (Intel Xeon).", "Together these used 9.3 vCPU-hours."]}}